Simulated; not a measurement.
{"formula": "HfTaFeCo", "space_group": "F-43m", "property": "magnetic ground state among collinear orders", "method": {"name": "r²SCAN", "program": "dft", "known_error": "On metals of V to Ni other than oxides and halides in our tests, it told rightly whether a magnet has a net moment or is an antiferromagnet in 82 of 96, made strong magnets' net moments 14% too large on average, and gave moments to 13 of 22 that have no magnetic order. Its competing phases and elements may have used any of our builds. Put on one zero, their energies agreed within 0.13 meV per atom in nine of ten, but about one magnetic run in fifty ended in another state."}, "notes": ["The moments are spins alone, and a site's is that within a sphere whose radius is about 0.4 of its atom's shortest bond.", "The values with spin–orbit coupling rest on a further run, with no atom moved and the spins started along c. All the others leave it out.", "The polarisation is averaged over about 0.1 eV.", "Moments that are too large can reverse the polarisation's sign, as they do in iron.", "r²SCAN puts the magnetic metals Cr, Fe and Co too low in energy beside many of their compounds, so one that has been made can seem unstable, most of all where that element is among its competing phases.", "In our tests r²SCAN made most magnetic metals' net moments too large, a few by over half. A weak moment can be several times too large, and even a large one may not be real."], "caution": "Some of these results are doubtful; see the notes after them.", "values": {"magnetic_order": "ferromagnetic", "kind_of_order_is_decided_in_this_method": true, "net_moment_μB_per_formula_unit": 1.95, "magnetisation_T": 0.38, "site_moments_μB": {"Hf": -0.18, "Ta": -0.22, "Fe": 1.45, "Co": 1.43}, "spin_polarisation_at_fermi_level_percent": 58, "with_spin_orbit": {"sizes_of_spin_moments_μB": {"Hf": 0.18, "Ta": 0.21, "Fe": 1.46, "Co": 1.43}, "net_spin_moment_μB_per_formula_unit": 1.98}, "without_it_on_the_same_k_points": {"sizes_of_spin_moments_μB": {"Hf": 0.18, "Ta": 0.22, "Fe": 1.45, "Co": 1.43}, "net_spin_moment_μB_per_formula_unit": 1.97}, "list_of_orders": [{"order": "parallel spins", "energy_meV_per_magnetic_atom": 0}, {"order": "spins opposed in 1/6 of the Co–Fe pairs at 3.11 Å and 1/3 of the Fe–Fe pairs at 4.40 Å", "energy_meV_per_magnetic_atom": 27}, {"order": "spins opposed in 1/4 of the Co–Fe pairs at 3.11 Å and none of the Fe–Fe pairs at 4.40 Å", "energy_meV_per_magnetic_atom": 53}, {"order": "Co opposed to Fe (spins opposed in all of the Co–Fe pairs at 3.11 Å and none of the Fe–Fe pairs at 4.40 Å)", "energy_meV_per_magnetic_atom": 143}]}, "structure": {"cell": {"a": 6.217}, "sites": [["Hf", "4a", 0, 0, 0], ["Ta", "4b", 0.5, 0.5, 0.5], ["Fe", "4c", 0.25, 0.25, 0.25], ["Co", "4d", 0.75, 0.75, 0.75]], "relaxed_in": "r²SCAN", "starting_structure": "a calculated one from the Alexandria database"}, "ground_state": {"method": "r²SCAN", "program": "dft", "energy_above_hull_meV_per_atom": 86}, "notes_on_the_results": {"notes": ["By their coarse meshes of k-points, the list's energies can be several meV off.", "This is the lowest state found from 15 collinear starts. The list's distances and energies, per Fe or Co atom, are from rougher runs with fewer k-points, on the structure relaxed from parallel spins. With the two compared states relaxed and with the full k-points, the best other state of short period (spins opposed in 1/3 of the Co–Fe pairs at 3.11 Å and 2/3 of Fe–Fe at 4.40 Å) lies 59 meV per Fe or Co atom higher. An order that turns over less often, as with two layers up and two down, or unevenly, as with one spin in four, lies closer to parallel spins, at +24 meV per Fe or Co atom with the full k-points, but isn't counted as the best other state. At least one more order whose period is longer than the shortest in its direction lies closer too, and isn't counted either. The list leaves out further states, from +63 up."]}}